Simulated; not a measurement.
{"formula": "Mg2ZrPt", "space_group": "Cmcm", "property": "Bader charges", "method": {"name": "r²SCAN, with Bader's analysis of the density", "program": "our DFT code", "known_error": "In our tests on over 100 crystals, our DFT code's and VASP's mean charges of an element differed by 0.01 e in the median, and by about 0.3 e at most, in perchlorates, where our DFT code's match a calculation with all the electrons."}, "notes": ["A Bader charge is not an oxidation state: in a salt it's usually smaller, and in an alloy it also counts how the atoms share the space.", "Our own script averages the atoms' charges, and gives any maximum of the density on a bond between two like atoms of a non-metal or metalloid to those atoms.", "Electrons between the atoms, as in an electride, count as an atom's unless the density has a maximum there.", "The values leave out spin–orbit coupling."], "values": {"mean_charges_e": {"Mg": 1.42, "Zr": 1.12, "Pt": -3.82}, "mean_basin_volumes_Å3": {"Mg": 7.3, "Zr": 20.6, "Pt": 42.9}, "electrons_outside_the_atoms_per_formula_unit": 0.15}, "structure": {"cell": {"a": 4.214, "b": 9.167, "c": 8.225}, "sites": [["Mg", "8f", 0, 0.1501, 0.061], ["Zr", "4c", 0, 0.4546, 0.25], ["Pt", "4c", 0, 0.7613, 0.25]], "relaxed_in": "r²SCAN", "starting_structure": "a calculated one from the Alexandria database"}, "ground_state": {"method": "r²SCAN", "program": "our DFT code", "energy_above_hull_meV_per_atom": 81, "magnetic_order": "none"}, "notes_on_the_results": {"notes": ["The density has maxima away from the nuclei, whose 0.15 electrons per formula unit belong to no atom.", "The remaining notes are on the crystal's structure and ground state.", "Started from a learned potential's guess instead, DFT relaxes the crystal into another form, with space group P6_3/mmc and 19.84 Å³ per atom, which is 8 meV per atom lower, and which the energy above the hull doesn't count."]}, "run_times": {"this_property": ["Our DFT code, r²SCAN single point with Bader charges (8 atoms, 576 k-points): 65 s on 4 vCPUs (Intel Xeon)."]}}